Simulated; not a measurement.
{"formula": "Au6Zn8Sn", "space_group": "R-3", "property": "optical response and colour of a metal", "method": {"name": "r²SCAN", "program": "dft", "known_error": "In our tests on 21 metals, its reflectance near 633 nm missed the measured one by 4 percentage points in the median, but by 19 to 28 in copper, TiN and AuAl₂, and in an earlier test by 38 in VN."}, "notes": ["The spectrum is that of independent particles, without local fields or spin–orbit coupling. The free electrons' damping isn't calculated, but taken as 0.1 eV. The transitions between bands are smeared by 0.1 eV, and their lifetimes, which would smooth peaks and dips, are left out.", "A reflectance is a flat surface's at normal incidence, and the colour is that of its mirror reflection in daylight. They and ε are means over polarisations. The film is free-standing and has that mean ε, and the sunlight is AM1.5G. The sphere is far smaller than the wavelength, and a value for a range is a mean over photon energy.", "r²SCAN puts the filled d bands of Au too high, so any transitions from them begin too low, in a true metal by some tenths of an eV.", "The lowest plasmon is taken as the first energy at which ε₁ rises through zero with an ε₂ under 2, or under 5 if that zero is sharp. The strongest peak of energy loss can lie far higher. Over 8 eV ε₁ often grazes zero, so the plasmon can be many eV wide, and another zero could have counted. Its energy hasn't been tested against measurement."], "values": {"unscreened_plasma_energy_of_free_electrons_eV": 5.27, "least_unscreened_plasma_energy_over_polarisations_eV": 4.68, "polarisation_of_plasmon_and_onset": "across c", "lowest_plasmon_eV": 11.24, "interband_onset_eV": null, "reflectance_percent": {"450 nm": 67, "550 nm": 65, "633 nm": 69, "650 nm": 70}, "permittivity_at_633_nm": {"ε1": -13, "ε2": 21}, "interband_ε2": {"0.5 eV": 141, "0.75 eV": 55, "1 eV": 36, "1.25 eV": 31, "1.5 eV": 34, "2 eV": 20, "3 eV": 12, "5 eV": 3.8}, "plasmonic_quality_−ε1/ε2_at_633_nm": 0.62, "colour_CIELAB": {"L*": 85, "a*": 2, "b*": -1, "C*": 2}, "sunlight_absorbed_by_an_opaque_piece_percent": 29, "daylight_through_a_10_nm_film_percent": 21, "width_of_hyperbolic_range_eV": 0.0, "absorption_of_a_small_sphere_in_water_um2_per_um3": {"400 to 700 nm": 13, "700 to 1350 nm": 3.5}, "mean_interband_ε2_from_800_to_2500_nm": 49}, "structure": {"cell": {"a": 7.568, "c": 16.211}, "sites": [["Au", "18f", 0.0003, 0.3476, 0.9418], ["Zn", "6c", 0, 0, 0.3338], ["Zn", "18f", 0.0019, 0.6704, 0.8815], ["Sn", "3a", 0, 0, 0]], "relaxed_in": "r²SCAN", "starting_structure": "a calculated one from the Alexandria database"}, "ground_state": {"method": "r²SCAN", "program": "dft", "energy_above_hull_meV_per_atom": 28, "magnetic_order": "none"}, "notes_on_the_results": {"notes": ["The free electrons' plasma energy is 5.27 eV (5.5 across c and 4.7 along c). The plasmon is given for light polarised across c, where the crystal conducts best. That polarisation's ε₁ first rises through zero at 8.27 eV, but with an ε₂ of 2.5 that is too damped to count as a plasmon. With such a loss a zero counts only if its width is under a fifth of its energy, and this one's width is more than that energy. The lowest zero that is sharp, or has little loss, is the plasmon at 11.24 eV.", "For light polarised across c, the ε₂ of the transitions between bands is already over 1 at 0.3 eV, the lowest energy that is looked at, so no onset is given. A clear window, in which it stays under 1 just above the plasmon, is looked for only where the plasmon lies under 5 eV.", "At 633 nm, depending on the polarisation, it reflects 72% across c and 62% along c, a contrast of 10 points.", "The absorption of a small sphere of it in water has no strong, clear peak between 0.5 and 5 eV, but rises to 140 μm² per μm³ by 5 eV. The sphere's plasmon needs ε₁ near −3.5 and a small ε₂.", "From 1.20 eV to 1.49 eV, ε₁ is negative for one polarisation and positive for another. But to count as hyperbolic it has to be larger in size than ε₂ in both, and no such range is 0.05 eV wide. Within that stretch it comes nearest at 1.36 eV, where ε is −21 + 31i across c and 4.1 + 35i along c."]}, "run_times": {"this_property": ["r²SCAN single point with independent-particle optics (15 atoms, 324 k-points, 193 bands, k·p interpolation between the k-points): 2.2 min on 4 vCPUs (AMD EPYC 9R45)."]}}